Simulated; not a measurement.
{"formula": "CuMgVO4", "space_group": "Cmcm", "property": "point defect", "of": {"defect": "Cu on Mg's site"}, "method": {"name": "HSE06 supercell at one k-point, with the atoms held where r²SCAN left them after a search in PBEsol, and corrected for its size", "program": "VASP 6.6.1, with our DFT code for the band gap and the permittivities, and pydefect 0.10.1 for the correction"}, "notes": ["Charges from +1 to −3 were calculated, in a supercell of 84 atoms whose images lie 9.6 Å apart. There, at one mean-value k-point, away from Γ, VASP relaxed 16 defect structures with PBEsol, and then, with r²SCAN, the best at each charge that the defect held. A relaxation stops, often at its first step in the second functional, once it is predicted to gain under 4 meV more in the first or 8 meV in the second, and that gain is counted. One that runs out of steps may have up to 50 meV left. The size correction (after Kumagai and Oba) uses a static permittivity of 9.6 to 16.5 by axis.", "Where Cu has a partly filled d or f shell, its levels are less sure, since its structures and spins come from semilocal functionals, and a hybrid too can misplace such a shell.", "Each charge's spin was chosen at a k-point that splits degenerate levels, and in PBEsol unless another came close there, so a higher one may be the true one. Only the nearest neighbours are listed, so longer bonds may be left out.", "In such a compound of V, HSE06's gap may be too wide as well as too narrow, and the levels' depths err with it.", "The remaining notes are on the crystal's structure and ground state.", "r²SCAN binds monovalent Cu in oxides too weakly against divalent Cu and the metal, by about 0.1 eV for each Cu atom in our test against measurement. So it makes Cu₂O unstable against CuO and Cu, though the real one is stable.", "r²SCAN puts Cu's and Ag's filled d levels too high, so such a compound's gap is typically 0.8 to 1.5 eV too narrow, and can close."], "caution": "Some of these results are doubtful; see the notes after them.", "values": {"host_band_gap_eV": 2.64, "stable_charges": [0, -1], "further_charges_may_be_stable": true, "transition_levels": [{"charges": "0/-1", "above_valence_band_eV": 1.42, "below_conduction_band_eV": 1.22}]}, "structure": {"cell": {"a": 5.7, "b": 8.624, "c": 6.246}, "sites": [["Cu", "4c", 0, 0.3362, 0.25], ["Mg", "4a", 0, 0, 0], ["V", "4c", 0, 0.6436, 0.25], ["O", "8f", 0, 0.2412, 0.5299], ["O", "8g", 0.2479, 0.0231, 0.25]], "relaxed_in": "r²SCAN", "starting_structure": "a calculated one from the Materials Project"}, "ground_state": {"method": "r²SCAN", "program": "our DFT code", "energy_above_hull_meV_per_atom": 19, "magnetic_order": "none"}, "notes_on_the_results": {"notes": ["VASP then ran HSE06 on three of the defect's structures and on the perfect cell, with the atoms held. Those are the states that were stable in r²SCAN or might become so, with any other spin that lay lowest in PBEsol but that neither of the two could hold, and the hybrid hasn't tested any other charge. The valence-band top is the perfect cell's highest level, moved by r²SCAN's step from its k-point to the true top, and the gap of 2.6 eV is HSE06's by our DFT code.", "A charge of +1 isn't counted, since its last carriers may belong to the host, and stay near the defect only in so small a cell. But it may be a real state of the defect.", "As the Fermi level rises through the gap, the defect's charge seems to go from +1 to 0, then −1. (+1/0) isn't settled, and came out 0.15 eV above the valence-band top and 2.49 eV below the conduction-band bottom. (0/−1) lies 1.42 eV above the valence-band top and 1.22 eV below the conduction-band bottom.", "Counting from the valence-band top, the study from r²SCAN's energies, in the same gap, has (0/−1) at 1.31 eV.", "At a charge of −1, it has 6 O at 2.08 to 2.17 Å, where Mg had 6 O at 2.09 to 2.12 Å. At a charge of 0, with one unpaired electron and 75% of the atoms' spin on one Cu, it has 6 O at 2.04 to 2.17 Å, where Mg had 6 O at 2.09 to 2.12 Å. At a charge of +1, with two unpaired electrons and 64% of the atoms' spin on three Cu, it has 6 O at 1.99 to 2.21 Å, where Mg had 6 O at 2.09 to 2.12 Å.", "At a charge of +1, HSE06 leaves a force of 0.8 eV/Å, net of any in the perfect cell, on an atom, so that state might gain up to some tenths of an eV by relaxing."], "on_the_method": {"known_error": "This sort of defect wasn't checked systematically, but donors' levels deeper than 0.1 eV were 0.3 eV from measured ones on average, and anion vacancies' 0.5 eV."}}, "run_times": {"this_property": ["Our DFT code, r²SCAN single point (14 atoms, 60 k-points): 9 s on 4 vCPUs (AMD EPYC).", "Our DFT code, HSE06 single point with band energies (14 atoms, 180 k-points, bands at 3 k-points): 1.7 min on 16 vCPUs (AMD EPYC).", "Our DFT code, r²SCAN single point with band energies (14 atoms, 180 k-points, bands at 4 k-points): 14 s on 4 vCPUs (AMD EPYC).", "Our DFT code, r²SCAN DFPT Γ-point phonons, permittivity and Born charges with their ground state (14 atoms, 128 k-points, further k-points of its own for the field's response): 36 s on 16 vCPUs (AMD EPYC).", "pydefect, finite-size charge corrections, 18 runs: 2 to 4 s each on 4 vCPUs (AMD EPYC), summing to 41 s.", "Its runs, timed or not, include those on the perfect crystal, and the semilocal search for the defect's structures."]}}